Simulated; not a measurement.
{"material": "amorphous Si₀.₇Mg₀.₃O₁.₀₃N₀.₄₄ on monolayer MoS₂", "family": "amorphous insulators on monolayer channels", "design": {"channel": "MoS2", "host": "Si", "guest": "Mg", "share": 0.3, "nitrogen": 0.3}, "what": "one cell of amorphous Si₀.₇Mg₀.₃O₁.₀₃N₀.₄₄", "formula": "Mg15N22O52Si35", "method": "Quenched from the melt with the learned potential PET-MAD, which also gave the vibrations, and relaxed with its cell in r²SCAN (our DFT code). The gap with vibrations is from one snapshot, so its difference from the gap at rest is noisy. A gap is at Γ. It passes over one filled level for every 20 anions, and up to as many empty ones that are spread over fewer than ten atoms. The optical permittivity is from r²SCAN in VASP.", "check_against_measurements": {"summary": "This method failed its check, against 20 barriers for holes by photoemission on MoS₂ and WS₂ of one or more layers. A change of insulator was 1.31 eV off (root mean square), where 0.5 was allowed and predicting no change gives 1.28. The values were 1.0 eV off, and the worst, one each of TiO₂ and ZnO, 2.5 eV. Three changes of channel on silica were 0.95 eV off, against 0.57. Six conduction edges by internal photoemission were from 0.4 eV too low to 1.4 eV too high. These figures are from before hydrogen was tethered to the anions in the melt. The channel's gap, which the barrier for electrons subtracts, is unchecked, as are the density, the permittivity and the bonds.", "properties": {}}, "caveats": ["By our own rule, a cell is partly crystallised if its cations' strongest Bragg peak is over half a perfect crystal's. Glassy ones have 0.15 to 0.4 of it, and some lie between.", "The hybrid's gaps of these glasses can miss those of real films by about 2 eV either way. Silica's is 9.9 eV against a measured 8.9 (Afanas'ev and Stesmans, 2000)."], "quench_ps": 13.8, "partly_crystallised": false, "density_g_cm3": 2.482, "optical_permittivity_zz": 2.609, "gap_ev": {"r2scan": 3.725, "hse06": 4.64, "dielectric_dependent_pbe0": 6.572, "dielectric_dependent_pbe0_with_vibrations": 6.233}, "cations": {"Mg": {"anions_around": 4.467, "median_bond_angstrom": 2.096}, "Si": {"anions_around": 4.0, "median_bond_angstrom": 1.669}}, "largest_force_left_ev_angstrom": 0.06, "structure_from_learned_potential": {"lattice_angstrom": [[11.869, 0.0, 0.0], [0.0, 11.869, 0.0], [0.0, 0.0, 11.869]], "sites_fractional": [["Si", 0.6019, 0.7339, 0.1085], ["O", 0.0268, 0.0339, 0.1971], ["O", 0.5093, 0.1967, 0.0567], ["O", 0.3946, 0.543, 0.102], ["Si", 0.2155, 0.9327, 0.6152], ["Mg", 0.7891, 0.7514, 0.258], ["O", 0.9024, 0.9892, 0.6347], ["Si", 0.003, 0.1732, 0.1939], ["Si", 0.5393, 0.2381, 0.1836], ["Si", 0.0379, 0.7996, 0.342], ["Si", 0.4709, 0.1977, 0.7809], ["O", 0.9585, 0.4645, 0.2848], ["O", 0.2755, 0.0469, 0.6553], ["O", 0.0573, 0.68, 0.0199], ["O", 0.2873, 0.348, 0.1709], ["Si", 0.664, 0.6426, 0.8811], ["Si", 0.6926, 0.0629, 0.1878], ["N", 0.236, 0.1258, 0.2495], ["Mg", 0.741, 0.925, 0.9828], ["Si", 0.1567, 0.5046, 0.5703], ["N", 0.783, 0.902, 0.8143], ["Si", 0.2689, 0.2839, 0.912], ["O", 0.3297, 0.3989, 0.959], ["N", 0.4597, 0.1822, 0.6408], ["N", 0.9026, 0.7588, 0.6571], ["O", 0.0091, 0.1968, 0.3288], ["O", 0.7859, 0.3993, 0.1529], ["Si", 0.1736, 0.7632, 0.9976], ["O", 0.722, 0.8008, 0.1082], ["N", 0.1327, 0.2997, 0.8828], ["Si", 0.8696, 0.3997, 0.6645], ["N", 0.4038, 0.9894, 0.0794], ["O", 0.6054, 0.6887, 0.7649], ["Si", 0.9968, 0.5571, 0.3826], ["O", 0.4615, 0.594, 0.3223], ["O", 0.9985, 0.8552, 0.4662], ["O", 0.4534, 0.0957, 0.8713], ["N", 0.3359, 0.7665, 0.4411], ["O", 0.084, 0.4669, 0.4525], ["Mg", 0.3428, 0.3465, 0.642], ["Si", 0.3943, 0.0745, 0.5803], ["N", 0.2895, 0.18, 0.0123], ["N", 0.6446, 0.499, 0.8982], ["Si", 0.918, 0.9438, 0.1752], ["Si", 0.0708, 0.5425, 0.9937], ["Si", 0.8559, 0.7798, 0.7992], ["Si", 0.4708, 0.9278, 0.189], ["Mg", 0.5494, 0.489, 0.0625], ["Mg", 0.887, 0.727, 0.045], ["Si", 0.7377, 0.5988, 0.4487], ["O", 0.1007, 0.2419, 0.1232], ["O", 0.2085, 0.955, 0.4768], ["O", 0.292, 0.823, 0.6523], ["N", 0.6721, 0.1997, 0.2247], ["O", 0.8015, 0.286, 0.9234], ["Mg", 0.8253, 0.4658, 0.9028], ["O", 0.0719, 0.6656, 0.3476], ["O", 0.2235, 0.7269, 0.8807], ["Si", 0.6171, 0.4175, 0.7815], ["Mg", 0.2427, 0.9474, 0.1243], ["O", 0.5476, 0.373, 0.1793], ["N", 0.8057, 0.6732, 0.8841], ["O", 0.3496, 0.2746, 0.7968], ["O", 0.6876, 0.6085, 0.5792], ["Mg", 0.6869, 0.3646, 0.2779], ["Mg", 0.7546, 0.2408, 0.0741], ["O", 0.1275, 0.9019, 0.9882], ["Mg", 0.9896, 0.2849, 0.9875], ["Si", 0.999, 0.9226, 0.9325], ["N", 0.8888, 0.6023, 0.467], ["O", 0.2923, 0.4926, 0.5439], ["O", 0.2485, 0.7723, 0.1102], ["O", 0.97, 0.0303, 0.8485], ["Si", 0.2371, 0.2221, 0.1441], ["O", 0.1587, 0.4029, 0.6709], ["Si", 0.8866, 0.4885, 0.1562], ["O", 0.0911, 0.5238, 0.856], ["Si", 0.5983, 0.5979, 0.3103], ["Mg", 0.977, 0.3319, 0.4109], ["N", 0.956, 0.4652, 0.0294], ["Si", 0.7324, 0.2487, 0.8098], ["Si", 0.9672, 0.8742, 0.5989], ["O", 0.5875, 0.9874, 0.231], ["O", 0.1581, 0.866, 0.3055], ["Si", 0.3576, 0.1006, 0.3201], ["O", 0.4472, 0.9412, 0.5633], ["Mg", 0.1363, 0.7284, 0.7472], ["Mg", 0.1128, 0.0544, 0.3481], ["O", 0.9584, 0.365, 0.7684], ["Mg", 0.3807, 0.6039, 0.4576], ["N", 0.3712, 0.955, 0.301], ["Si", 0.8545, 0.0141, 0.7654], ["O", 0.6176, 0.6057, 0.1675], ["O", 0.7041, 0.066, 0.051], ["N", 0.9411, 0.8266, 0.2487], ["O", 0.0942, 0.8904, 0.6607], ["Si", 0.2796, 0.8763, 0.3784], ["O", 0.7798, 0.1301, 0.7621], ["O", 0.8103, 0.0065, 0.2348], ["Si", 0.5764, 0.6202, 0.6532], ["O", 0.1767, 0.5112, 0.073], ["O", 0.5348, 0.4889, 0.69], ["O", 0.9889, 0.8084, 0.8495], ["N", 0.5855, 0.278, 0.8197], ["Si", 0.2994, 0.4523, 0.0806], ["N", 0.9072, 0.9094, 0.0378], ["O", 0.472, 0.6909, 0.5914], ["N", 0.672, 0.491, 0.3798], ["Mg", 0.3734, 0.6788, 0.1875], ["O", 0.9052, 0.1996, 0.1091], ["O", 0.5843, 0.7012, 0.9762], ["Si", 0.9432, 0.6303, 0.6029], ["O", 0.4502, 0.1863, 0.2731], ["O", 0.8815, 0.5361, 0.6799], ["O", 0.9004, 0.3453, 0.5477], ["N", 0.6789, 0.7045, 0.3706], ["Si", 0.0897, 0.3978, 0.7941], ["O", 0.3538, 0.1213, 0.4563], ["Si", 0.3994, 0.8096, 0.5619], ["Si", 0.4181, 0.106, 0.0063], ["N", 0.0886, 0.6208, 0.6142], ["O", 0.8587, 0.6199, 0.169], ["N", 0.7449, 0.3687, 0.7256], ["N", 0.4936, 0.7914, 0.1714]]}, "structure_after_r2scan": {"lattice_angstrom": [[11.961, 0.1, 0.065], [0.1, 11.806, 0.039], [0.065, 0.039, 11.786]], "sites_fractional": [["Si", 0.6039, 0.7355, 0.1097], ["O", 0.0275, 0.0326, 0.195], ["O", 0.5066, 0.1992, 0.0604], ["O", 0.3915, 0.5421, 0.1018], ["Si", 0.2141, 0.9316, 0.6171], ["Mg", 0.7912, 0.7548, 0.26], ["O", 0.9041, 0.9918, 0.6315], ["Si", 0.0029, 0.1725, 0.1935], ["Si", 0.5376, 0.2389, 0.1877], ["Si", 0.0411, 0.7988, 0.3397], ["Si", 0.4713, 0.1994, 0.7808], ["O", 0.9601, 0.463, 0.2832], ["O", 0.2723, 0.0454, 0.6584], ["O", 0.0572, 0.6805, 0.0201], ["O", 0.285, 0.3475, 0.1722], ["Si", 0.6636, 0.6461, 0.8811], ["Si", 0.6917, 0.0613, 0.1892], ["N", 0.2359, 0.1252, 0.251], ["Mg", 0.7426, 0.9259, 0.9824], ["Si", 0.1555, 0.5026, 0.5674], ["N", 0.7857, 0.9043, 0.8132], ["Si", 0.2677, 0.2837, 0.9114], ["O", 0.3268, 0.3985, 0.9583], ["N", 0.4571, 0.1788, 0.6408], ["N", 0.903, 0.7601, 0.6548], ["O", 0.0074, 0.1944, 0.3295], ["O", 0.7873, 0.3988, 0.1548], ["Si", 0.1733, 0.7619, 0.9961], ["O", 0.7229, 0.8012, 0.1092], ["N", 0.1327, 0.2982, 0.882], ["Si", 0.8706, 0.4007, 0.6669], ["N", 0.4058, 0.9907, 0.0831], ["O", 0.6068, 0.6943, 0.7643], ["Si", 0.998, 0.5568, 0.3796], ["O", 0.4649, 0.5921, 0.3231], ["O", 0.0027, 0.8557, 0.4646], ["O", 0.4567, 0.0978, 0.8735], ["N", 0.3336, 0.7635, 0.4422], ["O", 0.0843, 0.4643, 0.45], ["Mg", 0.3368, 0.3345, 0.634], ["Si", 0.3906, 0.0726, 0.5822], ["N", 0.2889, 0.1793, 0.0127], ["N", 0.643, 0.5022, 0.8995], ["Si", 0.9193, 0.944, 0.1743], ["Si", 0.0703, 0.5424, 0.9929], ["Si", 0.856, 0.7797, 0.7977], ["Si", 0.4721, 0.928, 0.1932], ["Mg", 0.5482, 0.4897, 0.0639], ["Mg", 0.8868, 0.7269, 0.0446], ["Si", 0.7394, 0.6002, 0.4481], ["O", 0.1, 0.2421, 0.1235], ["O", 0.2076, 0.955, 0.4779], ["O", 0.2911, 0.8206, 0.6535], ["N", 0.6694, 0.1982, 0.2269], ["O", 0.7976, 0.2868, 0.9248], ["Mg", 0.8236, 0.4666, 0.9041], ["O", 0.0752, 0.6635, 0.3446], ["O", 0.2237, 0.7224, 0.8793], ["Si", 0.6173, 0.4212, 0.7816], ["Mg", 0.2445, 0.9476, 0.1181], ["O", 0.5472, 0.3744, 0.1831], ["N", 0.8047, 0.6739, 0.8841], ["O", 0.349, 0.276, 0.7955], ["O", 0.6916, 0.6121, 0.5798], ["Mg", 0.6864, 0.363, 0.2806], ["Mg", 0.7549, 0.2406, 0.0768], ["O", 0.1267, 0.9011, 0.9831], ["Mg", 0.9894, 0.2856, 0.9863], ["Si", 0.9984, 0.9211, 0.9294], ["N", 0.8902, 0.6037, 0.4638], ["O", 0.2903, 0.4871, 0.5413], ["O", 0.2484, 0.7727, 0.1079], ["O", 0.9704, 0.0303, 0.8451], ["Si", 0.2356, 0.2218, 0.1449], ["O", 0.1536, 0.3991, 0.6675], ["Si", 0.8864, 0.4879, 0.1571], ["O", 0.0916, 0.524, 0.8542], ["Si", 0.6003, 0.5983, 0.3107], ["Mg", 0.9785, 0.3309, 0.4122], ["N", 0.9559, 0.466, 0.0285], ["Si", 0.7311, 0.2508, 0.8102], ["Si", 0.9687, 0.8748, 0.5974], ["O", 0.5883, 0.9856, 0.233], ["O", 0.1603, 0.866, 0.3046], ["Si", 0.3558, 0.1013, 0.3231], ["O", 0.4441, 0.9396, 0.5631], ["Mg", 0.1363, 0.7231, 0.7461], ["Mg", 0.1119, 0.0516, 0.3487], ["O", 0.9564, 0.3667, 0.7741], ["Mg", 0.3821, 0.5993, 0.4592], ["N", 0.374, 0.9553, 0.3069], ["Si", 0.8559, 0.016, 0.763], ["O", 0.6187, 0.6048, 0.1659], ["O", 0.7038, 0.0671, 0.0514], ["N", 0.9436, 0.8258, 0.248], ["O", 0.0933, 0.8891, 0.661], ["Si", 0.2796, 0.8756, 0.3789], ["O", 0.7813, 0.133, 0.7612], ["O", 0.8102, 0.0054, 0.2346], ["Si", 0.5797, 0.6247, 0.653], ["O", 0.1745, 0.5108, 0.0735], ["O", 0.5388, 0.4948, 0.69], ["O", 0.9877, 0.8056, 0.8486], ["N", 0.5848, 0.2804, 0.8157], ["Si", 0.2974, 0.4521, 0.0806], ["N", 0.9077, 0.9101, 0.0366], ["O", 0.4746, 0.6922, 0.5901], ["N", 0.6754, 0.4915, 0.3812], ["Mg", 0.3748, 0.6793, 0.187], ["O", 0.906, 0.1994, 0.1083], ["O", 0.5853, 0.7084, 0.9761], ["Si", 0.9442, 0.6311, 0.6002], ["O", 0.4486, 0.1876, 0.2785], ["O", 0.8829, 0.5373, 0.6786], ["O", 0.9045, 0.3425, 0.5519], ["N", 0.6784, 0.7053, 0.3689], ["Si", 0.0879, 0.397, 0.7933], ["O", 0.346, 0.1237, 0.46], ["Si", 0.3977, 0.8081, 0.561], ["Si", 0.4192, 0.1078, 0.0086], ["N", 0.088, 0.6205, 0.6106], ["O", 0.8586, 0.6202, 0.1701], ["N", 0.7455, 0.372, 0.7268], ["N", 0.4947, 0.7909, 0.1746]]}, "run_times": ["r²SCAN and HSE06 on the channel in our DFT code, 2 runs (3 to 12 atoms): 8 to 30 s each on 16 vCPUs (AMD EPYC, Intel Xeon).", "melt, quench and vibrations of the glass with PET-MAD, 6 runs (124 atoms): 2,067 to 3,829 s each on 4 vCPUs (AMD EPYC).", "r²SCAN relaxation of the glass in our DFT code, 6 runs (124 atoms): 126 to 551 s each on 16 vCPUs (AMD EPYC, Intel Xeon).", "levels of the glass in our DFT code, once with HSE06 and twice with dielectric-dependent PBE0, 6 runs (124 atoms): 183 to 362 s each on 16 vCPUs (AMD EPYC, Intel Xeon).", "melt and quench of the film with PET-MAD, 16 runs (150 atoms): 918 to 3,457 s each on 4 vCPUs (AMD EPYC, Intel Xeon).", "relaxation of the sheet on the film with PET-MAD and D3, 16 runs (186 atoms): 494 to 1,458 s each on 4 vCPUs (AMD EPYC).", "r²SCAN+rVV10 relaxation of the stack in our DFT code, 16 runs (186 atoms): 57 to 361 s each on 16 vCPUs (AMD EPYC, Intel Xeon)."]}